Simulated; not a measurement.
{"formula": "Ba2CaWO6", "space_group": "I4/m", "property": "point defect", "of": {"defect": "La on Ba's site"}, "method": {"name": "HSE06 supercell at one k-point, with the atoms held where r²SCAN left them after a search in PBEsol, and corrected for its size", "program": "VASP 6.6.1, with our DFT code for the band gap and the permittivities, and pydefect 0.10.1 for the correction", "known_error": "Twenty donors' levels were 0.13 eV from measured ones on average, but the eight deeper than 0.1 eV were 0.3 off and the worst 1.2."}, "notes": ["Charges from +1 to −1 were calculated, in a supercell of 60 atoms whose images lie 10.3 Å apart. There, at one mean-value k-point, away from Γ, VASP relaxed eleven defect structures with PBEsol, and then, with r²SCAN, the best at each charge that the defect held. A relaxation stops, often at its first step in the second functional, once it is predicted to gain under 4 meV more in the first or 8 meV in the second, and that gain is counted. One that runs out of steps may have up to 50 meV left. The size correction (after Kumagai and Oba) uses a static permittivity of 24 to 27 by axis.", "Only the nearest neighbours are listed, so longer bonds may be left out.", "In such a compound of W, HSE06's gap may be too wide as well as too narrow, and the levels' depths err with it.", "The remaining notes are on the crystal's structure and ground state.", "In a wide-gap oxide of Ti, V, Nb, Ta, Mo or W, the gap in r²SCAN is typically 0 to 15% below the measured edge of absorption, by our tests."], "caution": "Some of these results are doubtful; see the notes after them.", "structure": {"cell": {"a": 5.928, "c": 8.44}, "sites": [["Ba", "4d", 0, 0.5, 0.25], ["Ca", "2a", 0, 0, 0], ["W", "2b", 0, 0, 0.5], ["O", "4e", 0, 0, 0.2716], ["O", "8h", 0.2442, 0.2998, 0]], "relaxed_in": "r²SCAN", "starting_structure": "a measured one from the Crystallography Open Database"}, "values": {"host_band_gap_eV": 4.33, "stable_charges": [1, 0], "further_charges_may_be_stable": true, "transition_levels": [{"charges": "+1/0", "above_valence_band_eV": 4.0, "below_conduction_band_eV": 0.33}]}, "ground_state": {"method": "r²SCAN", "program": "our DFT code", "energy_above_hull_meV_per_atom": 0, "magnetic_order": "none"}, "notes_on_the_results": {"notes": ["VASP then ran HSE06 on two of the defect's structures and on the perfect cell, with the atoms held. Those are the states that were stable in r²SCAN or might become so, with any other spin that lay lowest in PBEsol but that neither of the two could hold, and the hybrid hasn't tested any other charge. The valence-band top is the perfect cell's highest level, moved by r²SCAN's step from its k-point to the true top, and the gap of 4.3 eV is HSE06's by our DFT code. These values leave out spin–orbit coupling, which narrows the ground state's gap by 0.02 eV.", "As the Fermi level rises through the gap, the defect's charge goes from +1 to 0. (+1/0) lies 4.00 eV above the valence-band top and 0.33 eV below the conduction-band bottom. No negative state was found to be stable in the gap (but no starting structure put a second electron into the first one's distortion).", "Counting from the valence-band top, the study from r²SCAN's energies, in the same gap, has (+1/0) at 3.71 eV. That study's energy at a charge of 0 isn't plain r²SCAN's, whose self-interaction tends to spread a carrier. The trapped electron's energy is taken from its orbital, as calculated in the same structure without that carrier.", "At a charge of +1, it has 11 O at 2.51 to 3.29 Å, where Ba had 12 O at 2.82 to 3.15 Å (of which 1 O is now 3.22 Å away). At a charge of 0, with one unpaired electron and 81% of the atoms' spin on one W, it has 10 O at 2.44 to 3.29 Å, where Ba had 12 O at 2.82 to 3.15 Å (of which 2 O are now 3.22 to 3.33 Å away), and lies 0.3 Å off the site.", "With self-interaction taken out, the study in r²SCAN traps an electron 0.61 eV from the conduction-band bottom, at a charge of 0. Methods can differ by half an eV or more on such a carrier, even on one structure.", "Where La has a partly filled d or f shell, its levels are less sure, since its structures and spins come from semilocal functionals, and a hybrid too can misplace such a shell. At a charge of −1 the extra electrons spread widely from each of the search's usual starting structures that settled in PBEsol, whose conduction band lies too low. So four distorted starting structures were relaxed again at a k-point where that band lies 0.09 eV higher. None gave a settled structure with those electrons localised in the gap. A DX centre isn't ruled out."]}, "run_times": {"this_property": ["Our DFT code, HSE06 single point with band energies (10 atoms, 4×4×4 k-mesh, bands at 1 k-point): 28 s on 16 vCPUs (AMD EPYC).", "Our DFT code, r²SCAN single point with band energies (10 atoms, 5×5×5 k-mesh, bands at 4 k-points): 5 s on 4 vCPUs (AMD EPYC).", "Our DFT code, r²SCAN DFPT Γ-point phonons, permittivity and Born charges with their ground state (10 atoms, 4×4×4 k-mesh, further k-points of its own for the field's response): 15 s on 16 vCPUs (AMD EPYC).", "pydefect, finite-size charge corrections, 18 runs: 2 to 3 s each on 4 vCPUs, summing to 38 s.", "Its runs, timed or not, include those on the perfect crystal, and the semilocal search for the defect's structures."]}}